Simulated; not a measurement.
{"formula": "YAgCr2O8", "space_group": "I-4m2", "property": "band gap", "method": {"name": "HSE06, without phonons or spin–orbit coupling, but for the values that name the coupling", "program": "dft", "known_error": "We have no test on chromates, and in our tests on 35 oxides of other early transition metals with wide gaps, HSE06 lay 1.0 eV above the measured edge of absorption on average."}, "notes": ["The chromate ion also absorbs light below this gap, by an excitation within the ion, so the gap is no edge of absorption."], "values": {"band_gap_eV": 2.36, "gap_type": "direct", "valence_top_at": "Γ", "conduction_bottom_at": "Γ", "least_direct_gap_eV": 2.36, "band_gap_with_spin_orbit_eV": 2.32}, "structure": {"cell": {"a": 7.142, "c": 6.282}, "sites": [["Ag", "2a", 0, 0, 0], ["Y", "2c", 0, 0.5, 0.25], ["Cr", "2b", 0, 0, 0.5], ["Cr", "2d", 0, 0.5, 0.75], ["O", "8i", 0.1884, 0, 0.6497], ["O", "8i", 0.322, 0, 0.0827]], "relaxed_in": "r²SCAN", "starting_structure": "a calculated one from the Alexandria database"}, "ground_state": {"method": "r²SCAN", "program": "dft", "energy_above_hull_meV_per_atom": 1, "band_gap_eV": 1.29, "magnetic_order": "none"}, "notes_on_the_results": {"notes": ["The gap with spin–orbit coupling is HSE06's, less the 0.04 eV that the coupling takes from the gap in r²SCAN on this structure."]}, "run_times": {"this_property": ["HSE06 single point with band energies (12 atoms, 5×5×5 k-mesh, bands at 4 k-points): 29 s on 16 vCPUs (AMD EPYC).", "r²SCAN+SOC single point with band energies (12 atoms, 4×4×4 k-mesh, with a search for the band edges over many further k-points): 16 s on 16 vCPUs (AMD EPYC).", "Together these used 12 vCPU-minutes.", "Of these, the runs added for a study of the band edges with spin–orbit coupling (methods run: r²SCAN+SOC) used 4.3 vCPU-minutes.", "A calculation may also rest on runs that weren't added for it."]}}